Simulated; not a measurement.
{"formula": "LiInMo3O8", "space_group": "P3m1", "property": "point defect", "of": {"defect": "Li vacancy"}, "method": {"name": "HSE06 supercell at one k-point, with the atoms held where r²SCAN left them after a search in PBEsol, and corrected for its size", "program": "VASP 6.6.1, with our DFT code for the band gap and the permittivities, and pydefect 0.10.1 for the correction", "known_error": "This sort of defect wasn't checked systematically, but donors' levels deeper than 0.1 eV were 0.3 eV from measured ones on average, and anion vacancies' 0.5 eV; it binds localised holes less deeply than our study in r²SCAN, by up to 2 eV in the widest gaps."}, "notes": ["Charges from +1 to −1 were calculated, in a supercell of 78 atoms whose images lie 9.9 Å apart. There, at one mean-value k-point, away from Γ, VASP relaxed six defect structures with PBEsol, and then, with r²SCAN, the best at each charge that the defect held. A relaxation stops, often at its first step in the second functional, once it is predicted to gain under 4 meV more in the first or 8 meV in the second, and that gain is counted. One that runs out of steps may have up to 50 meV left. The size correction (after Kumagai and Oba) uses a static permittivity of 8.5 to 16.1 by axis.", "In such a compound of Mo, HSE06's gap may be too wide as well as too narrow, and the levels' depths err with it.", "The remaining notes are on the crystal's structure and ground state.", "The gap in r²SCAN is typically 20 to 30% too narrow, by our tests."], "values": {"host_band_gap_eV": 2.68, "stable_charges": [0, -1], "further_charges_may_be_stable": true, "transition_levels": [{"charges": "0/-1", "above_valence_band_eV": 0.78, "below_conduction_band_eV": 1.9}]}, "structure": {"cell": {"a": 5.737, "c": 5.02}, "sites": [["Li", "1a", 0, 0, 0], ["In", "1b", "1/3", "2/3", 0.0331], ["Mo", "3d", 0.813, 0.187, 0.555], ["O", "1a", 0, 0, 0.3604], ["O", "1c", "2/3", "1/3", 0.8352], ["O", "3d", 0.1587, 0.8413, 0.7795], ["O", "3d", 0.5007, 0.4993, 0.3174]], "relaxed_in": "r²SCAN", "starting_structure": "a calculated one from the Materials Project"}, "ground_state": {"method": "r²SCAN", "program": "our DFT code", "energy_above_hull_meV_per_atom": 0, "magnetic_order": "none"}, "notes_on_the_results": {"notes": ["VASP then ran HSE06 on two of the defect's structures and on the perfect cell, with the atoms held. Those are the states that were stable in r²SCAN or might become so, and the hybrid hasn't tested any other charge. The valence-band top is the perfect cell's highest level, moved by r²SCAN's step from its k-point to the true top, and the gap of 2.7 eV is HSE06's by our DFT code.", "As the Fermi level rises through the gap, the defect's charge goes from 0 to −1. (0/−1) lies 0.78 eV above the valence-band top and 1.90 eV below the conduction-band bottom. No positive state was found to be stable in the gap (but no starting structure put a second hole into the first one's distortion).", "Counting from the valence-band top, the study from r²SCAN's energies, in the same gap, has (0/−1) at 0.79 eV. That study's energy at a charge of 0 isn't plain r²SCAN's, whose self-interaction tends to spread a carrier. The trapped hole's energy is taken from its orbital, as calculated in the same structure without that carrier.", "At a charge of −1, its 4 nearest O (at first 1.81 to 1.93 Å away) move about 0.05 Å outwards. At a charge of 0, with one unpaired electron and 81% of the atoms' spin on two Mo, its 4 nearest O (at first 1.81 to 1.93 Å away) move about 0.05 Å outwards.", "With self-interaction taken out, the study in r²SCAN traps a hole 0.79 eV from the valence-band top, at a charge of 0. Methods can differ by half an eV or more on such a carrier, even on one structure."]}, "run_times": {"this_property": ["Our DFT code, r²SCAN single point (13 atoms, 80 k-points): 7 s on 4 vCPUs (Intel Xeon).", "Our DFT code, HSE06 single point with band energies (13 atoms, 80 k-points, bands at 2 k-points): 38 s on 16 vCPUs (Intel Xeon).", "Our DFT code, r²SCAN single point with band energies (13 atoms, 150 k-points, bands at 4 k-points): 11 s on 4 vCPUs (Intel Xeon).", "Our DFT code, r²SCAN DFPT Γ-point phonons, permittivity and Born charges with their ground state (13 atoms, 150 k-points, further k-points of its own for the field's response): 49 s on 16 vCPUs (Intel Xeon).", "pydefect, finite-size charge corrections, 13 runs: 2 to 3 s each on 4 vCPUs (AMD EPYC), summing to 32 s.", "Its runs, timed or not, include those on the perfect crystal, and the semilocal search for the defect's structures."]}}